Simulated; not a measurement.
{"formula": "ZrCo", "space_group": "Pnma", "property": "magnetic ordering temperature, exchange couplings and magnons", "method": {"name": "r²SCAN linear response, with a classical Monte Carlo", "program": "The DFT code and UppASD 6.0.2"}, "notes": ["The spins are turned slightly, with all the electrons free to relax, and the energy is mapped on E = −Σ J e·e over pairs of unit vectors, so a positive J favours parallel spins.", "The Curie–Weiss temperature is much rougher than an ordering temperature, and can have the wrong sign where couplings compete.", "A coupling's neighbours are the number of such pairs that an atom of its first site has, on average.", "The remaining notes are on the crystal's structure and ground state.", "r²SCAN puts the magnetic metals Cr, Fe and Co too low in energy beside many of their compounds, so one that has been made can seem unstable, most of all where that element is among its competing phases.", "r²SCAN can give a metal moments that are too large, or that the real one lacks, and can choose the wrong order."], "caution": "Some of these results are doubtful; see the notes after them.", "values": {"neel_temperature_K": 213, "mean_field_temperature_K": 279, "curie_weiss_temperature_K": -221, "model_keeps_the_order": true, "magnon_bandwidth_meV": 237, "fastest_magnon_speed_km_per_s": 61, "mean_spins_by_hirshfeld_partitioning_μB": {"Co": 0.88}, "chief_couplings": [{"pair": "Co–Co", "distance_Å": 2.71, "neighbours": 2, "spins": "opposed", "J_meV": -1.3}, {"pair": "Co–Co", "distance_Å": 3.17, "neighbours": 2, "spins": "parallel", "J_meV": 9.1}, {"pair": "Co–Co", "distance_Å": 4.1, "neighbours": 2, "spins": "opposed", "J_meV": -9.3}, {"pair": "Co–Co", "distance_Å": 4.12, "neighbours": 4, "spins": "opposed", "J_meV": -8.5}, {"pair": "Co–Co", "distance_Å": 4.29, "neighbours": 2, "spins": "parallel", "J_meV": 2.4}, {"pair": "Co–Co", "distance_Å": 5.01, "neighbours": 2, "spins": "parallel", "J_meV": -2.5}, {"pair": "Co–Co", "distance_Å": 5.34, "neighbours": 4, "spins": "parallel", "J_meV": -1.8}]}, "structure": {"cell": {"a": 6.05, "b": 4.295, "c": 5.013}, "sites": [["Zr", "4c", 0.1768, 0.25, 0.137], ["Co", "4c", 0.0459, 0.25, 0.6557]], "relaxed_in": "r²SCAN", "starting_structure": "a calculated one from the Open Quantum Materials Database"}, "ground_state": {"method": "r²SCAN", "program": "dft", "energy_above_hull_meV_per_atom": 123, "magnetic_order": "antiferromagnetic"}, "notes_on_the_results": {"notes": ["The state that began with all its spins parallel has lost its moments, and lies 24 meV per spin above this order in r²SCAN, which is far less than parallel spins do in the model. So its spins don't follow the model, and none of these values can be relied on.", "In this calculation it is a metal. The spins of Co are given the atoms' own moments, by Hirshfeld's partitioning, since the DFT code's figure for the moment that turns with each is much smaller, or of the other sign. The magnons depend on that choice, and are rough.", "All of one atom's couplings add up to: Co +72.2 meV. In such a sum each counts as positive where it favours this order. The model fades them out between 12 and 24 Å, and each sum is of the faded ones, though the chief couplings are given whole. In the model, parallel spins lie 65 meV per spin above this order, with the structure held.", "In the model this order is stable against every small turn, so no spiral, canting or other order lies lower.", "Moments this small change their size as they turn, which the model leaves out, so the temperatures may be wrong by a factor of two or more.", "The magnons are from linear spin-wave theory without anisotropy. The higher magnons would be broadened by the electrons' spin flips. The model holds these small moments at a fixed size, so its magnons may be far off.", "The response is on a k-mesh of 768 points, with a smearing of 0.1 eV.", "A metal's distant couplings converge slowly. In our test on 142 metals of up to 16 atoms, by the force theorem, a k-mesh 1.5 times as fine, with the couplings faded out by 36 Å, changed the mean-field temperature by a median 1%. It changed those stiffnesses and magnon speeds that we would give as values by a median 3%, and one in ten by over 14%, and it reversed the order's stability against small turns in 9 of the metals.", "The remaining notes are on the crystal's structure and ground state.", "The crystal lies 123 meV per atom above another structure of this formula, a measured one (COD 1524036) in space group Pm-3m."]}, "run_times": {"this_property": ["r²SCAN single point (8 atoms, 120 k-points, spin-polarised, light settings): 19 s on 4 vCPUs (Intel Xeon).", "r²SCAN single point with exchange couplings (8 atoms, 768 k-points, spin-polarised): 21 min on 16 vCPUs (Intel Xeon).", "UppASD, classical Heisenberg Monte Carlo temperature scan with the model's ground state and spin waves (4 spins and 3,556 couplings per cell, supercells of some thousands of spins): 5.9 min on 4 vCPUs (AMD EPYC).", "Together these used 6.1 vCPU-hours."]}}